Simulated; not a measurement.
{"formula": "SrIn6Sn2", "space_group": "P-3m1", "property": "relaxed structure and formation energy", "method": {"name": "r²SCAN", "program": "dft", "known_error": "On alloys and other crystals with few anions or none in our tests, it missed measured formation enthalpies by 0.05 eV per atom and volumes by 1.5% on average. Its competing phases and elements may have used one too. Put on one zero, their energies agreed within 0.13 meV per atom in nine of ten, but about one magnetic run in fifty ended in another state."}, "notes": ["A learned potential took the relaxation's first steps, and DFT finished it. No distortion of lower symmetry was looked for, except any that an order of spins or orbitals brings, so the crystal may be unstable against one.", "The values with spin–orbit coupling rest on a further run, with no atom moved. All the others leave it out.", "The hull is built from a list of measured and predicted phases of these elements, in the same method. Most of those were relaxed by a learned potential and then loosely by DFT, which in a few left the potential's cell as it was.", "The states at the Fermi level are averaged over about 0.1 eV.", "A label such as In1 counts that element's sites, in the structure's order.", "The formation energy is relative to fcc Sr (ferromagnetic in r²SCAN, unlike the real metal; the moments lower that metal by about 8 meV per Sr atom), tetragonal In and grey Sn.", "Our list of phases has no other structure of this formula, so none was compared.", "r²SCAN puts grey tin, the reference for Sn, about 0.1 eV per atom too far below white tin, the metal (against the real difference in Mehl et al., arXiv:2010.07168). So a metal's formation energy can be about 0.1 eV too high for each Sn atom, as our fit to measured intermetallics also finds, with a wide scatter. That changes its energy above the hull only where elemental Sn is a competing phase."], "structure": {"cell": {"a": 5.389, "c": 9.906}, "sites": [["Sr", "1a", 0, 0, 0], ["In", "2c", 0, 0, 0.3486], ["In", "2d", "1/3", "2/3", 0.1918], ["In", "2d", "1/3", "2/3", 0.5115], ["Sn", "2d", "1/3", "2/3", 0.813]], "relaxed_in": "r²SCAN", "before_relaxation": {"source": "a calculated one from the Alexandria database", "space_group": "P-3m1", "cell": {"a": 5.409, "c": 10.019}, "sites": [["Sr", "1a", 0, 0, 0], ["In", "2c", 0, 0, 0.3459], ["In", "2d", "1/3", "2/3", 0.1834], ["In", "2d", "1/3", "2/3", 0.509], ["Sn", "2d", "1/3", "2/3", 0.8156]]}}, "values": {"formation_energy_eV_per_atom": -0.173, "energy_above_hull_meV_per_atom": 58, "cohesive_energy_eV_per_atom": 2.7, "band_gap_eV": 0.0, "states_at_fermi_level_per_eV_per_atom": 0.35, "unenhanced_sommerfeld_coefficient_mJ_per_K2_per_mol_of_atoms": 0.83, "density_g_per_cm3": 6.76, "volume_Å3_per_atom": 27.68, "magnetic_order": "none", "formation_energy_with_spin_orbit_eV_per_atom": -0.174, "band_gap_with_spin_orbit_eV": 0.0, "states_at_fermi_level_with_spin_orbit_per_eV_per_atom": 0.36, "dimensions_of_bonding": 3, "is_polar": false, "nearest_neighbours_Å": {"In–Sn": 2.99, "In–In": 3.0, "Sr–In": 3.45}, "neighbours": {"Sr": "8 In (2 at 3.45 and 6 at 3.65 Å) and 6 Sn at 3.62 Å", "In1": "10 In (1 at 3.00 and 9 at 3.41 to 3.50 Å), 1 Sr at 3.45 Å and 3 Sn at 3.50 Å", "In2": "3 Sn at 3.11 Å, 4 In (1 at 3.17 and 3 at 3.48 Å) and 3 Sr at 3.65 Å", "In3": "1 Sn at 2.99 Å and 10 In at 3.12 to 3.50 Å", "Sn": "7 In (1 at 2.99, 3 at 3.11 and 3 at 3.50 Å) and 3 Sr at 3.62 Å"}, "lowest_mixture_of_other_formulas": [{"formula": "SrIn6", "space_group": "P4/nbm", "share_of_atoms": 0.778, "formation_energy_eV_per_atom": -0.297, "structure_is_from": "Alexandria"}, {"formula": "Sn", "share_of_atoms": 0.222}], "energy_above_that_mixture_meV_per_atom": 58}, "notes_on_the_results": {"notes": ["The relaxed crystal is itself among the listed phases, one from Alexandria.", "No moments survive from a start with parallel spins."]}, "run_times": {"relaxation_and_ground_state": ["The learned potential PET-MAD, first guess at the structure, which DFT may not use (9 atoms): 16 s on 4 vCPUs (Intel Xeon).", "r²SCAN single point, 4 runs (9 atoms): from 10 s (196 k-points, light settings) to 17 s (196 k-points, spin-polarised, light settings) on 4 vCPUs (AMD EPYC), summing to 58 s.", "r²SCAN relaxation, 2 runs (9 atoms): 11 s (196 k-points, 7 steps) and 15 s (405 k-points, 5 steps) on 16 vCPUs (AMD EPYC).", "r²SCAN single point with band energies (9 atoms, 243 k-points, bands at 131 k-points): 13 s on 16 vCPUs (AMD EPYC).", "r²SCAN single point with density of states (9 atoms, 81 k-points, 648-point k-mesh for the density of states): 18 s on 4 vCPUs (AMD EPYC).", "r²SCAN+SOC single point with density of states (9 atoms, 81 k-points, 648-point k-mesh for the density of states): 16 s on 16 vCPUs (AMD EPYC).", "Together these used 21 vCPU-minutes."]}}